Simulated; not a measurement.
{"formula": "Y7PS5", "space_group": "C2/m", "property": "plasma frequency and Fermi velocity", "method": {"name": "r²SCAN", "program": "The DFT code and BoltzTraP2 26.3.1", "known_error": "In our tests on 28 metals, its plasma frequencies missed the measured ones by 13% in the median and were mostly too high, most of all in the magnets Fe and FeSn, at 1.7 and 2.6 times the measured."}, "notes": ["BoltzTraP2 interpolated the bands from 2066 irreducible k-points. The sums over the Fermi surface are at 300 K, without spin–orbit coupling. The plasma frequency is Drude's, unscreened. All electrons are taken to have one mean free path λ, which isn't calculated. Correlations that make electrons heavier are left out."], "values": {"plasma_frequency_eV": 2.5, "rms_fermi_velocity_1e5_m_per_s": 3.4, "resistivity_times_mean_free_path_1e-16_ohm_m2": 29.7, "lowest_plasma_frequency_eV": 1.81, "highest_plasma_frequency_eV": 3.0, "resistivity_times_mean_free_path_along_best_axis_1e-16_ohm_m2": 22.2, "resistivity_times_mean_free_path_along_worst_axis_1e-16_ohm_m2": 43.7}, "structure": {"cell": {"a": 12.812, "b": 3.863, "c": 23.328, "beta": 91.86}, "sites": [["Y", "4i", 0.0796, 0, 0.3921], ["Y", "4i", 0.0985, 0, 0.1159], ["Y", "4i", 0.1836, 0, 0.8226], ["Y", "4i", 0.2, 0, 0.6805], ["Y", "4i", 0.3582, 0, 0.4625], ["Y", "4i", 0.366, 0, 0.0368], ["Y", "4i", 0.4612, 0, 0.7478], ["P", "4i", 0.1953, 0, 0.2325], ["S", "2a", 0, 0, 0], ["S", "2c", 0, 0, 0.5], ["S", "4i", 0.2728, 0, 0.9291], ["S", "4i", 0.2797, 0, 0.5719], ["S", "4i", 0.4399, 0, 0.3563], ["S", "4i", 0.4576, 0, 0.1434]], "relaxed_in": "r²SCAN", "starting_structure": "a calculated one from the Alexandria database"}, "ground_state": {"method": "r²SCAN", "program": "dft", "energy_above_hull_meV_per_atom": 54, "magnetic_order": "none"}, "notes_on_the_results": {"notes": ["The plasma frequency is 3.00 eV along a, 2.56 along b and 1.81 normal to the ab plane, with a root mean square of 2.50. On their own k-mesh, these sums have 0.46 states per eV and atom at the Fermi level.", "The resistivity times λ is 22.2 × 10⁻¹⁶ Ω m² along a, 30.4 along b and 43.7 normal to the ab plane, with a harmonic mean of 29.7."]}, "run_times": {"this_property": ["r²SCAN single point with band energies, 10 runs (26 atoms, 80 k-points): from 32 s (bands at 287 k-points) to 2.1 min (bands at 800 k-points) on 16 vCPUs, summing to 11 min.", "BoltzTraP2, band interpolation and Boltzmann transport, 5 runs (26 atoms, 12 bands): from 6 s (43 irreducible k-points) to 41 s (2,066 irreducible k-points) on 4 vCPUs (AMD EPYC), summing to 72 s.", "Together these used 3.1 vCPU-hours."]}}